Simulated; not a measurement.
{"formula": "MgV2O4", "space_group": "P1", "property": "refractive index and optical absorption", "method": {"name": "r²SCAN+U by independent particles, moved to HSE06's gap, without excitons, local fields, phonons or spin–orbit coupling", "program": "dft", "known_error": "We have no test on magnets, and in our tests on 54 other crystals with direct gaps over 1.2 eV, it missed the refractive index measured below the gap by 3% on average."}, "notes": ["HSE06 can hold up moments and open a false gap in a compound that is really a metal, as many with one d electron or a mixed valence are.", "The onsets share the error of HSE06's gap. In our tests on seven magnetic oxides of Ti or V, HSE06's gap was 0.9 to 2.2 eV wider than the measured one.", "Coordinates of k are in the reciprocal axes of the conventional cell.", "The remaining notes are on the crystal's structure and ground state.", "In our tests on oxides, the gap in r²SCAN with a U missed measured ones by 0.5 eV on average, and was about as often too wide as too narrow.", "r²SCAN+U can choose the wrong magnetic order, or give one to a crystal that really has none.", "With a U, an order of the d orbitals can distort a crystal far more than it really does."], "caution": "Some of these results are doubtful; see the notes after them.", "values": {"refractive_index_at_long_wavelengths": 2.07, "electronic_permittivity": 4.28, "refractive_index_at_589_nm": 2.17, "refractive_index_at_589_nm_by_polarisation": {"at 50° from a": 2.13, "at 30° from c": 2.16, "at 34° from b": 2.23}, "birefringence_at_long_wavelengths": 0.065, "birefringence_at_589_nm": 0.102, "abbe_number": null, "onset_of_direct_absorption_at_1_per_μm_eV": 2.73, "onset_above_band_gap_eV": 0.41, "onset_of_direct_absorption_at_10_per_μm_eV": 3.09, "direct_absorption_at_589_nm_per_μm": 0, "efficiency_of_an_ideal_solar_cell_0.5_μm_thick_by_direct_absorption_percent": 7.6}, "structure": {"cell": {"a": 5.944, "b": 5.946, "c": 14.63, "alpha": 89.55, "beta": 89.56, "gamma": 60.28}, "sites": [["Mg", "1a", 0, 0, 0], ["Mg", "1a", 0.0012, 0.0063, 0.6271], ["Mg", "1a", 0.0022, 0.9996, 0.25], ["Mg", "1a", 0.3377, 0.3341, 0.3323], ["Mg", "1a", 0.6683, 0.6708, 0.6695], ["Mg", "1a", 0.6695, 0.6677, 0.9153], ["V", "1a", 0.1686, 0.1679, 0.7919], ["V", "1a", 0.1692, 0.6736, 0.7913], ["V", "1a", 0.3336, 0.3329, 0.9579], ["V", "1a", 0.3336, 0.3379, 0.5822], ["V", "1a", 0.3383, 0.8349, 0.4579], ["V", "1a", 0.4968, 0.0023, 0.1238], ["V", "1a", 0.4992, 0.5025, 0.1247], ["V", "1a", 0.6725, 0.6644, 0.2899], ["V", "1a", 0.6733, 0.1699, 0.7909], ["V", "1a", 0.8347, 0.8354, 0.4577], ["V", "1a", 0.8355, 0.3389, 0.4571], ["V", "1a", 0.9993, 0.5006, 0.1246], ["O", "1a", 0.0079, 0.0077, 0.8671], ["O", "1a", 0.0097, 0.996, 0.3847], ["O", "1a", 0.0331, 0.4877, 0.8714], ["O", "1a", 0.1538, 0.1692, 0.5364], ["O", "1a", 0.162, 0.69, 0.5376], ["O", "1a", 0.1744, 0.639, 0.0432], ["O", "1a", 0.1821, 0.1725, 0.0472], ["O", "1a", 0.3098, 0.8512, 0.7149], ["O", "1a", 0.3263, 0.3446, 0.1983], ["O", "1a", 0.3323, 0.3335, 0.7121], ["O", "1a", 0.3588, 0.8193, 0.2023], ["O", "1a", 0.4894, 0.4902, 0.8688], ["O", "1a", 0.4972, 0.0308, 0.8739], ["O", "1a", 0.5146, 0.972, 0.3763], ["O", "1a", 0.525, 0.5074, 0.3769], ["O", "1a", 0.6378, 0.1837, 0.0458], ["O", "1a", 0.6623, 0.6758, 0.5326], ["O", "1a", 0.6735, 0.6579, 0.0507], ["O", "1a", 0.685, 0.1591, 0.5352], ["O", "1a", 0.8108, 0.8316, 0.2052], ["O", "1a", 0.8252, 0.3613, 0.2073], ["O", "1a", 0.8418, 0.3139, 0.7131], ["O", "1a", 0.8479, 0.8474, 0.7165], ["O", "1a", 0.981, 0.5175, 0.3805]], "relaxed_in": "r²SCAN+U (U = 1 eV on V)", "starting_structure": "a calculated one from the Materials Project"}, "ground_state": {"method": "r²SCAN+U", "program": "dft", "energy_above_hull_meV_per_atom": 15, "magnetic_order": "ferrimagnetic", "kind_of_order_is_decided_in_this_method": false}, "notes_on_the_results": {"notes": ["Every transition is moved up by 1.50 eV, which makes the least direct gap 2.47 eV, as in HSE06. The band gap in HSE06 is 2.32 eV, and without a phonon or the flip of a spin nothing is absorbed between the two.", "The transition across r²SCAN+U's least direct gap, at the zone-boundary point k = (0.5, 0, 0.5), is forbidden or nearly so: its Kane energy 2|p|²/m is under 0.01 eV. No transition at that point up to 3.0 eV higher has a mean Kane energy of 1 eV.", "Some polarisation reaches 1 per μm at 2.70 eV, and at 2.84 eV all of them do, a spread of 0.14 eV. The first polarisation lies at 36° from c and the last at 50° from a, 76° apart.", "Up to 9 eV, the mean ε₂, smoothed, has peaks of 2.7 at 3.3 eV, 1.2 at 4.5 eV and 2.2 at 6.0 eV.", "The mean index rises by 0.1281 from 656 to 486 nm, for an Abbe number of 9.2, which doesn't count, since the crystal absorbs at or near those wavelengths.", "Sunlight (AM1.5G) offers 8.7 mA/cm² above the band gap of 2.32 eV, of which a film 500 nm thick on a mirror, with no reflection at its front, absorbs 4.1 by direct transitions. With only the radiative loss of a perfect absorber with that gap, a film's efficiency would be 7.6%. That is as uncertain as the absorption near the edge.", "The shift exceeds the gap that it corrects, so the strength of the absorption near the edge is uncertain. Where that absorption is strong, the index is uncertain too, even at long wavelengths. In a magnet one shift for all transitions is crude, and those within an ion's own shell, which colour many such crystals, are missing.", "The remaining notes are on the crystal's structure and ground state.", "The crystal's relaxation began in space group P3m1 with 42 atoms in the primitive cell, and didn't keep that symmetry.", "The crystal lies 15 meV per atom above another structure of this formula, one from the Materials Project in space group I4_1/a.", "The magnetic order is undecided, since the lowest states are too close to rank with confidence."]}, "run_times": {"this_property": ["HSE06 single point with band energies (42 atoms, 24 k-points, bands at 4 k-points, spin-polarised): 5.4 min on 32 vCPUs (AMD EPYC).", "r²SCAN+U single point with independent-particle optics, 2 runs (42 atoms, 128 k-points, spin-polarised): 22 min (1 k-point for the optics, 111 empty bands) and 1.9 h (166 empty bands) on 16 vCPUs (AMD EPYC).", "Together these used 40 vCPU-hours."]}}